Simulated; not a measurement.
{"formula": "V2Ni21B6", "space_group": "Fm-3m", "property": "magnetic ground state among collinear orders", "method": {"name": "r²SCAN", "program": "dft", "known_error": "On metals of V to Ni other than oxides and halides in our tests, it told rightly whether a magnet has a net moment or is an antiferromagnet in 82 of 96, made strong magnets' net moments 14% too large on average, and gave moments to 13 of 22 that have no magnetic order. Its competing phases and elements may have used any of our builds. Put on one zero, their energies agreed within 0.13 meV per atom in nine of ten, but about one magnetic run in fifty ended in another state."}, "notes": ["The moments are spins alone, and a site's is that within a sphere whose radius is about 0.4 of its atom's shortest bond.", "A label such as Ni1 counts that element's sites, in the structure's order.", "The polarisation is averaged over about 0.1 eV.", "Moments that are too large can reverse the polarisation's sign, as they do in iron.", "In our tests r²SCAN made most magnetic metals' net moments too large, a few by over half. A weak moment can be several times too large, and even a large one may not be real."], "caution": "Some of these results are doubtful; see the notes after them.", "structure": {"cell": {"a": 10.341}, "sites": [["V", "8c", 0.25, 0.25, 0.25], ["Ni", "4a", 0, 0, 0], ["Ni", "32f", 0.3813, 0.3813, 0.3813], ["Ni", "48h", 0, 0.1702, 0.1702], ["B", "24e", 0.2693, 0, 0]], "relaxed_in": "r²SCAN", "starting_structure": "a calculated one from the Materials Project"}, "values": {"magnetic_order": "ferrimagnetic", "kind_of_order_is_decided_in_this_method": false, "net_moment_μB_per_formula_unit": 0.01, "magnetisation_T": 0.0, "site_moments_μB": {"V": 0.2, "Ni1": -0.27}, "spin_polarisation_at_fermi_level_percent": 4, "list_of_orders": [{"order": "parallel spins on Ni1 with V opposed (0.1 μB on V)", "energy_meV_per_magnetic_atom": 0}, {"order": "spins opposed in 3/4 of the Ni1–V pairs at 4.48 Å", "energy_meV_per_magnetic_atom": 0.1}, {"order": "no moments", "energy_meV_per_magnetic_atom": 0.1}]}, "ground_state": {"method": "r²SCAN", "program": "dft", "energy_above_hull_meV_per_atom": 6}, "notes_on_the_results": {"notes": ["Another order lies about as low in the rougher runs, and the net moment is small, so the kind of order isn't decided.", "By their coarse meshes of k-points, the list's energies can be several meV off.", "Spins are opposed in all of the Ni1–V pairs at 4.48 Å and in none of the V–V pairs at 5.17 Å. DFT often gives a metal weak moments that the real one lacks, so this one's may not be real.", "This is the lowest state found from four collinear starts. The list's distances and energies, per magnetic atom, are from rougher runs with fewer k-points, on the structure relaxed from parallel spins. The order that ends lowest has all at 4.48 Å opposed. The atoms that count as magnetic here are all of the V and 5% of the Ni."]}}